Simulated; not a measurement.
{"formula": "Sr2PtAmO6", "space_group": "P2_1/c", "property": "relaxed structure and formation energy", "method": {"name": "r²SCAN", "program": "dft", "known_error": "On compounds of Pa to Cm in our tests, with or without rVV10, it missed over 50 measured formation enthalpies by 0.07 to 0.08 eV per atom and 147 volumes by 2.2% on average."}, "notes": ["DFT took every step of the relaxation. No distortion of lower symmetry was looked for, except any that an order of spins or orbitals brings, so the crystal may be unstable against one.", "The values with spin–orbit coupling rest on a further run, with no atom moved and the spins started along c. All the others leave it out. With Pa to Cm we haven't tested the coupling's effect on the formation energy against measurement, and it can differ much between functionals and between programs.", "The hull is built from a list of measured and predicted phases of these elements, in the same method. Most of those were relaxed by a learned potential and then loosely by DFT, which in a few left the potential's cell as it was.", "In our tests the cohesive energies of 22 transition metals missed by 0.4 eV per atom on average, and a compound carries its elements' errors in proportion.", "In our tests the cohesive energies of Th to Cm missed by up to 1 eV per atom.", "The density takes Am's mass number as 243.", "A label such as O1 counts that element's sites, in the structure's order.", "Our list of phases has no other structure of this formula, so none was compared.", "Nearly all the compounds of Am from which the hull is built are copies of like elements' compounds, so a missing competing phase is likelier than usual.", "A partly filled 5f shell has several states in r²SCAN, and a calculation can end in one that is up to 0.1 eV per atom above the lowest, with another gap and another ranking of the magnetic orders. In our tests against measurement, r²SCAN bound trivalent americium too weakly, by about 0.8 eV for each Am atom, and tetravalent by 0.4. So it can make americium divalent where it really isn't.", "The moments on americium are the spins alone, without the orbital moment. In trivalent americium, the usual kind, the orbital moment cancels the spin, so americium may really have no moment.", "Americium has no stable isotope, so this crystal is radioactive.", "r²SCAN can choose the wrong magnetic order, or give one to a crystal that really has none."], "structure": {"cell": {"a": 5.827, "b": 5.88, "c": 9.933, "beta": 124.95}, "sites": [["Sr", "4e", 0.2373, 0.038, 0.7476], ["Pt", "2a", 0, 0, 0], ["Am", "2d", 0.5, 0, 0.5], ["O", "4e", 0.1596, 0.2229, 0.4582], ["O", "4e", 0.2311, 0.7052, 0.459], ["O", "4e", 0.3208, 0.0215, 0.2394]], "relaxed_in": "r²SCAN", "before_relaxation": {"source": "a guess, made by putting other elements into another crystal's structure, with its cell estimated from like compounds, by learned potentials and a fit to DFT's volumes", "space_group": "P2_1/c", "cell": {"a": 5.811, "b": 5.867, "c": 10.039, "beta": 124.89}, "sites": [["Sr", "4e", 0.2401, 0.0352, 0.7489], ["Pt", "2a", 0, 0, 0], ["Am", "2d", 0.5, 0, 0.5], ["O", "4e", 0.1607, 0.2254, 0.4602], ["O", "4e", 0.2344, 0.7034, 0.4607], ["O", "4e", 0.3123, 0.0178, 0.2377]]}}, "values": {"formation_energy_eV_per_atom": -2.413, "energy_above_hull_meV_per_atom": 0, "cohesive_energy_eV_per_atom": 5.27, "band_gap_eV": 0.52, "gap_is_direct": false, "least_direct_gap_eV": 0.55, "density_g_per_cm3": 8.45, "volume_Å3_per_atom": 13.95, "magnetic_order": "ferromagnetic", "kind_of_order_is_decided_in_this_method": true, "net_moment_μB_per_formula_unit": 5.0, "formation_energy_with_spin_orbit_eV_per_atom": -2.468, "band_gap_with_spin_orbit_eV": 0.51, "dimensions_of_bonding": 3, "is_polar": false, "nearest_neighbours_Å": {"Pt–O": 2.02, "Am–O": 2.17, "Sr–O": 2.53}, "neighbours": {"Sr": "8 O at 2.53 to 2.95 Å [2 more O at 3.33 to 3.35 Å]", "Pt": "6 O (4 at 2.02 and 2 at 2.03 Å) [PtO₆ octahedron]", "Am": "6 O (2 at 2.17 and 4 at 2.21 Å) [AmO₆ octahedron]", "O1": "1 Pt at 2.03 Å, 1 Am at 2.21 Å and 3 Sr (1 at 2.54, 1 at 2.76 and 1 at 2.86 Å)", "O2": "1 Pt at 2.02 Å, 1 Am at 2.21 Å and 3 Sr (1 at 2.56, 1 at 2.74 and 1 at 2.95 Å)", "O3": "1 Pt at 2.02 Å, 1 Am at 2.17 Å and 2 Sr at 2.53 and 2.65 Å"}, "shortest_distances_of_other_pairs_Å": {"Sr–Pt": 3.38, "Sr–Am": 3.41}, "lowest_mixture_of_other_formulas": [{"formula": "Sr4PtO6", "space_group": "R-3c", "share_of_atoms": 0.367, "formation_energy_eV_per_atom": -2.488, "structure_is_from": "the Materials Project"}, {"formula": "SrPtO3", "space_group": "Cmcm", "share_of_atoms": 0.333, "formation_energy_eV_per_atom": -1.721, "structure_is_by_analogy": true}, {"formula": "AmO2", "space_group": "Fm-3m", "share_of_atoms": 0.3, "formation_energy_eV_per_atom": -3.092}], "energy_above_that_mixture_meV_per_atom": 0}, "notes_on_the_results": {"notes": ["Through its 8 O, Sr shares faces with 1 Pt and 1 Am, edges with 4 Sr, 2 Pt and 2 Am, and corners with 6 Sr, 1 Pt and 1 Am. Through its 6 O, Pt shares faces with 2 Sr, edges with 4 Sr, and corners with 2 Sr and 6 Am. Through its 6 O, Am shares faces with 2 Sr, edges with 4 Sr, and corners with 2 Sr and 6 Pt.", "The formation energy is relative to fcc Sr (ferromagnetic in r²SCAN, unlike the real metal; the moments lower that metal by about 8 meV per Sr atom), fcc Pt, distorted double hcp Am (antiferromagnetic in r²SCAN, unlike the real metal) and O₂ molecules.", "The relaxed crystal is itself among the listed phases, one built by analogy with a form of Sr₂CePtO₆.", "The band gap is indirect, from Γ to a point near k = (0.13, 0.41, −0.17). Both edges of the gap belong to the majority spin. The least direct gap within one spin lies at the zone-boundary point k = (0, 0.5, 0.5). r²SCAN puts the filled 5f levels of americium too high and the empty ones too low, so the real gap may be much wider than r²SCAN's, as it was by 1.5 to 2 eV in our tests of three dioxides. Here k is in the reciprocal axes of the conventional cell.", "Spin–orbit coupling changes the gap by at most a third, and on average narrows the direct gaps by under a third of the least one, so the bands are taken not to be inverted by it."]}, "run_times": {"relaxation_and_ground_state": ["r²SCAN single point (20 atoms, 36 k-points, spin-polarised): 87 s on 4 vCPUs (Intel Xeon).", "r²SCAN single point, 15 runs (spin-polarised): from 19 s (20 atoms, 64 k-points, light settings) to 7.0 min (80 atoms, 24 k-points, light settings) on 16 vCPUs, summing to 21 min.", "r²SCAN relaxation (20 atoms, 72 k-points, spin-polarised, 9 steps): 3.3 min on 16 vCPUs (Intel Xeon).", "r²SCAN single point with band energies, 4 runs (20 atoms, spin-polarised): from 58 s (48 k-points, bands at 17 k-points) to 2.3 min (150 k-points, bands at 30 k-points) on 16 vCPUs, summing to 6.6 min.", "r²SCAN+SOC single point with band energies, 2 runs (20 atoms, 48 k-points): 4.3 min (bands at 17 k-points) and 20 min (with a search for the band edges over many further k-points) on 16 vCPUs (Intel Xeon).", "Together these used 15 vCPU-hours."]}}